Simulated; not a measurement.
{"formula": "Ba6BiP3", "space_group": "P2_1/m", "property": "dielectric response", "method": {"name": "r²SCAN perturbation theory for the field, and r²SCAN+rVV10 finite displacements for the vibrations, at 0 K", "program": "dft", "known_error": "In our tests against measurements, in r²SCAN, electronic permittivities of main-group and closed-shell compounds were typically 4% too high (65 crystals), and static ones under 20 were 4% off (85, mostly measured at room temperature)."}, "notes": ["In our tests on crystals that have gaps under 1.5 eV and no Pb or Bi, the electronic permittivity was up to 40% off.", "The indices and the reflectance, at normal incidence, hold well below the gap and above the vibrations, and the polarisability is by Clausius and Mossotti's relation. A single permittivity is a mean over directions, and the single index and the reflectance follow from the mean electronic permittivity. The principal indices are listed lowest first, and the birefringence is their spread.", "Tensors have x along a and y in the plane of a and b, and a Born tensor is that of the atom at its site's listed position, with a row for each direction of the field. An element's sites are numbered in the structure's order.", "The listed frequencies are harmonic, at Γ and transverse, with each degenerate set given once. Stability away from Γ wasn't calculated.", "The remaining notes are on the crystal's structure and ground state.", "Without spin–orbit coupling, the gap in r²SCAN+rVV10 of a compound of Pb, Bi or Po can be far wider than the real one, as it is in PbTe and Bi₂Te₃.", "With spin–orbit coupling a gap in r²SCAN+rVV10 is usually too narrow, so it needn't be nearer the real one than the gap without."], "caution": "Some of these results are doubtful; see the notes after them.", "structure": {"cell": {"a": 12.933, "b": 4.862, "c": 13.396, "beta": 107.54}, "sites": [["Ba", "2e", 0.0304, 0.25, 0.3985], ["Ba", "2e", 0.1053, 0.25, 0.9461], ["Ba", "2e", 0.377, 0.25, 0.5454], ["Ba", "2e", 0.5799, 0.25, 0.9125], ["Ba", "2e", 0.7031, 0.25, 0.2414], ["Ba", "2e", 0.7829, 0.25, 0.7282], ["Bi", "2e", 0.4377, 0.25, 0.2985], ["P", "2e", 0.0415, 0.25, 0.1688], ["P", "2e", 0.3374, 0.25, 0.911], ["P", "2e", 0.8169, 0.25, 0.4945]], "relaxed_in": "r²SCAN+rVV10", "starting_structure": "a calculated one from the Alexandria database"}, "values": {"static_permittivity": 16.4, "electronic_permittivity": 7.72, "ionic_permittivity": 8.65, "refractive_index": 2.78, "principal_refractive_indices": [2.728, 2.757, 2.848], "birefringence": 0.119, "reflectance_below_the_gap": 0.222, "electronic_polarisability_Å3_per_formula_unit": 66.3, "static_permittivity_tensor": [[16.7, 0, 0.2], [0, 17.8, 0], [0.2, 0, 14.6]], "electronic_permittivity_tensor": [[7.6, 0, 0.03], [0, 8.11, 0], [0.03, 0, 7.45]], "born_charges_e": [{"site": "Ba1", "mean": 2.13, "tensor": [[2.23, 0, -0.23], [0, 2.15, 0], [-0.21, 0, 2.01]]}, {"site": "Ba2", "mean": 2.14, "tensor": [[2.41, 0, 0.08], [0, 1.98, 0], [0.02, 0, 2.03]]}, {"site": "Ba3", "mean": 2.32, "tensor": [[2.01, 0, 0.32], [0, 2.83, 0], [0.2, 0, 2.12]]}, {"site": "Ba4", "mean": 2.4, "tensor": [[1.75, 0, -0.28], [0, 2.65, 0], [-0.1, 0, 2.8]]}, {"site": "Ba5", "mean": 2.13, "tensor": [[2.17, 0, -0.24], [0, 1.86, 0], [-0.12, 0, 2.35]]}, {"site": "Ba6", "mean": 2.42, "tensor": [[2.58, 0, 0.34], [0, 2.75, 0], [0.22, 0, 1.92]]}, {"site": "Bi", "mean": -3.26, "tensor": [[-2.98, 0, 0.12], [0, -3.7, 0], [0.22, 0, -3.11]]}, {"site": "P1", "mean": -3.43, "tensor": [[-3.06, 0, -0.22], [0, -3.61, 0], [-0.17, 0, -3.63]]}, {"site": "P2", "mean": -3.48, "tensor": [[-3.54, 0, 0.23], [0, -3.5, 0], [0.07, 0, -3.39]]}, {"site": "P3", "mean": -3.36, "tensor": [[-3.59, 0, -0.13], [0, -3.41, 0], [-0.13, 0, -3.09]]}], "infrared_active_frequencies_cm-1": [31, 35, 42, 46, 49, 51, 65, 65, 69, 71, 72, 74, 75, 83, 88, 97, 103, 113, 166, 167, 171, 176, 184, 192, 201, 220, 229], "permittivity_that_each_adds": [0.0, 0.21, 0.13, 0.02, 0.13, 0.04, 0.21, 0.01, 0.13, 0.06, 0.71, 0.3, 1.21, 0.21, 0.19, 0.27, 0.23, 0.04, 0.5, 0.36, 0.53, 1.0, 0.92, 0.65, 0.37, 0.16, 0.05], "other_optical_frequencies_cm-1": [35, 38, 40, 43, 50, 51, 54, 61, 68, 69, 70, 70, 76, 79, 80, 85, 90, 91, 97, 103, 111, 149, 163, 169, 182, 192, 193, 204, 226, 242], "highest_polar_longitudinal_frequency_cm-1": 245}, "ground_state": {"method": "r²SCAN+rVV10", "program": "dft", "energy_above_hull_meV_per_atom": 18, "magnetic_order": "none"}, "notes_on_the_results": {"notes": ["The least direct gap is only 0.69 eV in r²SCAN+rVV10, whose gaps are usually too narrow, and spin–orbit coupling is left out, so the electronic permittivity and the figures that follow from it may be far off.", "Of the 8.65 that the ions add to the mean permittivity, 1.21 comes from the vibration at 75 cm⁻¹ (kinetic energy 79% Ba and 18% Bi), 1.00 from that at 176 cm⁻¹ (86% P and 13% Ba) and 0.92 from that at 184 cm⁻¹ (88% P and 12% Ba). The lowest vibration that adds 0.1 or more is at 35 cm⁻¹ (74% Ba and 18% Bi), and adds 0.21. The polar vibrations' mean frequency, weighted by what each adds and taken over inverse squares, is 90 cm⁻¹.", "The lowest optical vibration's kinetic energy is 89% Ba and 11% P, and the highest one's 95% P.", "The structure's symmetry forbids piezoelectricity."]}, "run_times": {"this_property": ["r²SCAN+rVV10 finite-difference Γ-point phonons with their ground state (20 atoms, 48 k-points): 8.8 min on 16 vCPUs (Intel Xeon).", "r²SCAN DFPT permittivity and Born charges with their ground state (20 atoms, 48 k-points, 144-point k-mesh for the density and further k-points of its own for the field's response): 15 min on 16 vCPUs (Intel Xeon).", "Together these used 6.4 vCPU-hours."]}}